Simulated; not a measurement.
{"formula": "CaCo2O4", "space_group": "Pnma", "property": "point defect", "of": {"defect": "interstitial H"}, "method": {"name": "DD-RSH-CAM supercell at one k-point, with the atoms held where r²SCAN left them after a search in PBEsol, and corrected for its size", "program": "VASP 6.6.1, with our DFT code for the band gap and the permittivities, and pydefect 0.10.1 for the correction"}, "notes": ["Charges from +1 to −1 were calculated, in a supercell of 112 atoms whose images lie 10.5 Å apart. There, at one mean-value k-point, away from Γ, VASP relaxed twelve defect structures with PBEsol, and then, with r²SCAN, the best at each charge that the defect held. A relaxation stops, often at its first step in the second functional, once it is predicted to gain under 4 meV more in the first or 8 meV in the second, and that gain is counted. One that runs out of steps may have up to 50 meV left. The size correction (after Kumagai and Oba) uses a static permittivity of 11.4 to 11.6 by axis.", "VASP then ran DD-RSH-CAM on three of the defect's structures and on the perfect cell, with the atoms held. Those are the states that were stable in r²SCAN or might become so, and the hybrid hasn't tested any other charge. The valence-band top is the perfect cell's highest level, moved by r²SCAN's step from its k-point to the true top, and the gap of 5.4 eV is DD-RSH-CAM's by our DFT code. DD-RSH-CAM's share of exact exchange falls from 100% at short range to 13% at long range, which is the inverse of the crystal's electronic permittivity, and is half way between at 0.3 Å. Where a band edge is made of d levels whose shell isn't full, DD-RSH-CAM's gap can be far too wide: by 1 to 3 eV in the monoxides from MnO to NiO (Liu et al., 2020, J. Phys.: Condens. Matter 32, 015502). In our tests it is 0.7 eV too wide in TiO₂, whose shell is empty, and in LiCoO₂, whose cobalt has no moment, it is 6.5 eV where HSE06 gives 4.2.", "The remaining notes are on the crystal's structure and ground state.", "A real form can lie above another if it is made at high pressure or temperature. DFT can also misrank two forms, as r²SCAN puts rutile above anatase, and hcp Co above bcc.", "The gap in r²SCAN is typically 20 to 30% too narrow, by our tests."], "caution": "Some of these results are doubtful; see the notes after them.", "structure": {"cell": {"a": 8.763, "b": 2.899, "c": 10.244}, "sites": [["Ca", "4c", 0.2385, 0.25, 0.1638], ["Co", "4c", 0.056, 0.25, 0.3883], ["Co", "4c", 0.0844, 0.25, 0.9024], ["O", "4c", 0.0804, 0.25, 0.5719], ["O", "4c", 0.3026, 0.25, 0.8453], ["O", "4c", 0.3862, 0.25, 0.5235], ["O", "4c", 0.4681, 0.25, 0.288]], "relaxed_in": "r²SCAN", "starting_structure": "a calculated one from the Materials Project"}, "values": {"stable_charges": null, "transition_levels": null}, "ground_state": {"method": "r²SCAN", "program": "our DFT code", "energy_above_hull_meV_per_atom": 34, "magnetic_order": "none"}, "notes_on_the_results": {"notes": ["Its levels in DD-RSH-CAM aren't settled, since not every run finished soundly.", "Counting from the valence-band top, the study from r²SCAN's energies, in HSE06's gap of 3.6 eV, has (+1/0) at 2.09 eV. That puts (+1/0) 1.47 eV below HSE06's conduction-band bottom.", "These further numbers aren't settled. By DD-RSH-CAM's own states, at +1 and 0, (+1/0) lies 2.29 eV above the valence-band top.", "Only its likeliest places were calculated, so a lower one may have been missed. The host's Co may turn high-spin beside a defect, which wasn't sought, so lower states may have been missed.", "The remaining notes are on the crystal's structure and ground state.", "The crystal lies 34 meV per atom above another structure of this formula, one from the Materials Project in space group Pmmn."], "on_the_method": {"known_error": "This sort of defect wasn't checked systematically, but donors' levels deeper than 0.1 eV were 0.4 eV from measured ones on average, and anion vacancies' 0.2 eV."}}, "run_times": {"this_property": ["Our DFT code, r²SCAN DFPT permittivity and Born charges with their ground state (28 atoms, 108 k-points, further k-points of its own for the field's response): 45 s on 16 vCPUs (AMD EPYC).", "Our DFT code, RPA@r²SCAN dielectric matrix at one q-point with its ground state (28 atoms, 3 k-points, 1,086 empty bands, 150 eV screening cutoff): 43 s on 16 vCPUs (Intel Xeon).", "Our DFT code, DD-RSH-CAM single point (28 atoms, 81 k-points): 7.0 min on 16 vCPUs (Intel Xeon).", "Our DFT code, DD-RSH-CAM's screened stand-in single point with band energies (28 atoms, 81 k-points, bands at 4 k-points): 9.3 min on 16 vCPUs (Intel Xeon).", "Our DFT code, r²SCAN single point (28 atoms, 40 k-points): 13 s on 4 vCPUs (AMD EPYC).", "Our DFT code, HSE06 single point with band energies (28 atoms, 81 k-points, bands at 4 k-points): 5.1 min on 16 vCPUs (AMD EPYC).", "Our DFT code, r²SCAN single point with band energies (28 atoms, 108 k-points, bands at 4 k-points): 30 s on 4 vCPUs (AMD EPYC).", "Our DFT code, r²SCAN DFPT Γ-point phonons, permittivity and Born charges with their ground state (28 atoms, 108 k-points, further k-points of its own for the field's response): 1.9 min on 16 vCPUs (AMD EPYC).", "pydefect, finite-size charge corrections, 13 runs: 2 to 3 s each on 4 vCPUs (AMD EPYC), summing to 36 s.", "Its runs, timed or not, include those on the perfect crystal, and the semilocal search for the defect's structures."]}}